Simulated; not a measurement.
{"formula": "NdNpO4", "space_group": "R-3m", "property": "relaxed structure and formation energy", "method": {"name": "r²SCAN", "program": "Our DFT code, and our DFT code for spin–orbit coupling", "known_error": "On compounds of Pa to Cm in our tests, with or without rVV10, it missed over 50 measured formation enthalpies by 0.07 to 0.08 eV per atom and 147 volumes by 2.2% on average."}, "notes": ["A learned potential took the relaxation's first steps, and DFT finished it. No distortion of lower symmetry was looked for, except any that an order of spins or orbitals brings, so the crystal may be unstable against one.", "The values with spin–orbit coupling rest on a further run, with no atom moved and the spins started along c. All the others leave it out. With Pa to Cm we haven't tested the coupling's effect on the formation energy against measurement, and it can differ much between functionals and between programs.", "The hull is built from a list of measured and predicted phases of these elements, in the same method. Most of those were relaxed by a learned potential and then loosely by DFT, which in a few left the potential's cell as it was.", "A label such as O1 counts that element's sites, in the structure's order.", "The formation energy is relative to double hcp Nd, α-Np and O₂ molecules.", "Nd is calculated as trivalent, with its 4f electrons held in the core, so their moment and levels are left out. Its PAW file is pslibrary's, regenerated with an added f projector that was set by agreement with VASP.", "A partly filled 5f shell has several states in r²SCAN, and a calculation can end in one that is up to 0.1 eV per atom above the lowest, with another gap and another ranking of the magnetic orders.", "The moments on neptunium are the spins alone, without the orbital moment, which opposes the spin and is usually as large or larger. The real moments on neptunium, and their order, may be quite different, or they may vanish.", "Neptunium has no stable isotope, so this crystal is radioactive.", "With spin–orbit coupling a gap in r²SCAN is usually too narrow, so it needn't be nearer the real one than the gap without.", "r²SCAN can choose the wrong magnetic order, or give one to a crystal that really has none."], "caution": "Some of these results are doubtful; see the notes after them.", "structure": {"cell": {"a": 3.91, "c": 18.325}, "sites": [["Nd", "3a", 0, 0, 0], ["Np", "3b", 0, 0, 0.5], ["O", "6c", 0, 0, 0.1345], ["O", "6c", 0, 0, 0.3844]], "relaxed_in": "r²SCAN", "before_relaxation": {"source": "a calculated one from the Open Quantum Materials Database", "space_group": "R-3m", "cell": {"a": 3.902, "c": 18.423}, "sites": [["Nd", "3a", 0, 0, 0], ["Np", "3b", 0, 0, 0.5], ["O", "6c", 0, 0, 0.1338], ["O", "6c", 0, 0, 0.3834]]}}, "values": {"formation_energy_eV_per_atom": -3.573, "energy_above_hull_meV_per_atom": 0, "band_gap_eV": 0.52, "gap_is_direct": false, "least_direct_gap_eV": 0.67, "density_g_per_cm3": 9.14, "volume_Å3_per_atom": 13.48, "magnetic_order_without_4f_moments": "ferromagnetic", "kind_of_order_is_decided_in_this_method": false, "net_moment_without_4f_moments_μB_per_formula_unit": 2.0, "formation_energy_with_spin_orbit_eV_per_atom": -3.593, "band_gap_with_spin_orbit_eV": 0.4, "dimensions_of_bonding": 3, "is_polar": false, "nearest_neighbours_Å": {"Np–O": 2.12, "Nd–O": 2.44}, "neighbours": {"Nd": "8 O (6 at 2.44 and 2 at 2.47 Å) [NdO₈ cube]", "Np": "8 O (2 at 2.12 and 6 at 2.33 Å) [NpO₈ cube]", "O1": "3 Np at 2.33 Å and 1 Nd at 2.47 Å", "O2": "1 Np at 2.12 Å and 3 Nd at 2.44 Å"}, "shortest_distances_of_other_pairs_Å": {"Nd–Np": 3.8, "Nd–Nd": 3.91, "Np–Np": 3.91}, "lowest_mixture_of_other_formulas": null, "energy_above_that_mixture_meV_per_atom": null}, "notes_on_the_results": {"notes": ["Opposed spins lay about as low or lower in the rougher runs, and that order may not have been relaxed in the structure by which parallel spins then gained, so the kind of order isn't decided.", "Through its 8 O, Nd shares edges with 6 Nd and 6 Np. Through its 8 O, Np shares edges with 6 Nd and 6 Np.", "Learned potentials relaxed some other structures of this formula and put them higher, and DFT didn't calculate them, so one may still be lower. The nearest is in space group I4_1/amd, and is estimated to lie about 55 meV per atom higher.", "The relaxed crystal is itself among the listed phases, one from OQMD.", "Formation energies here have false steps from one lanthanide to the next. In our tests against measurement, and relative to La₂O₃, the sesquioxides in plain r²SCAN are bound too weakly by 0.4 eV for each Pr, 0.25 for Nd and 0.1 for Sm, and too strongly for Tb to Tm. The steps are smaller in alloys. The energy above the hull mostly cancels these steps. These calculations overstate the lanthanides' contraction. In our r²SCAN tests against measured cells, insulators' volumes were typically 2% too large with Pr or Nd and 1 to 2% too small with Dy to Tm, against 0.5% too large with Y, La or Lu.", "The gap depends on the magnetic order: on the k-points of the final runs in r²SCAN, an order with opposed spins at +5.7 meV per Np has a gap about 0.5 eV wider than the given order's.", "A distortion to a lower symmetry strains the crystal by up to 1.5% and shifts atoms by up to 0.02 Å, which is averaged out in the structure that is given. Before that averaging, Np has 8 O (2 at 2.12, 4 at 2.31 and 2 at 2.38 Å).", "The band gap is indirect, from Γ to the zone-boundary point k = (0, 0, 1.5). Both edges of the gap belong to the majority spin. The least direct gap within one spin lies at a point near k = (0.02, 0, 0.74). r²SCAN puts the filled 5f levels of neptunium too high and the empty ones too low, so the real gap may be much wider than r²SCAN's, as it was by 1.5 to 2 eV in our tests of three dioxides. Here k is in the reciprocal axes of the conventional cell.", "Spin–orbit coupling changes the gap by at most a third, and on average narrows the direct gaps by under a third of the least one, so the bands are taken not to be inverted by it.", "The earlier builds can't add it with PAW files that hold 4f electrons in the core. The runs started from the ground state's moments, but not from its filling of the f orbitals, and may have ended in another. The two runs' gaps are 0.49 eV with the coupling and 0.61 eV without it, and the gap that is given adds that change to the ground state's own. The run with the coupling was started afresh, and also from the state without it. They ended up to 5.9 meV per atom apart, and the lowest is given, though there may be lower states. The spins' common axis was held where it started, and another may be lower in energy."]}, "run_times": {"relaxation_and_ground_state": ["The learned potential PET-OMat, first guess at the structure, which DFT may not use (6 atoms): 7 s on 4 vCPUs (Intel Xeon).", "Our DFT code, r²SCAN single point, 11 runs: from 8 s (6 atoms, 196 k-points, light settings) to 63 s (12 atoms, 100 k-points, spin-polarised, light settings) on 4 vCPUs (Intel Xeon), summing to 5.8 min.", "Our DFT code, r²SCAN single point, 15 runs (spin-polarised): from 18 s (24 atoms, 64 k-points, light settings) to 2.7 min (24 atoms, 256 k-points) on 16 vCPUs, summing to 12 min.", "Our DFT code, r²SCAN relaxation (6 atoms, 256 k-points, spin-polarised, 8 steps): 1.7 min on 4 vCPUs (Intel Xeon).", "Our DFT code, r²SCAN relaxation, 3 runs (spin-polarised): from 55 s (12 atoms, 120 k-points, 7 steps) to 19 min (24 atoms, 256 k-points, 6 steps) on 16 vCPUs (Intel Xeon), summing to 23 min.", "Our DFT code, r²SCAN single point with band energies, 3 runs (6 atoms, 500 k-points, spin-polarised): from 35 s (bands at 723 k-points) to 39 s (bands at 15 k-points) on 16 vCPUs (Intel Xeon), summing to 1.8 min.", "Our DFT code, r²SCAN single point with band energies (6 atoms, 168 k-points, bands at 21 k-points, spin-polarised): 20 s on 4 vCPUs (Intel Xeon).", "Our DFT code, r²SCAN+SOC single point with band energies, 2 runs (6 atoms, 168 k-points, bands at 21 k-points, with a search for the band edges over many further k-points): 75 s and 94 s (after an SCF without the coupling) on 4 vCPUs (Intel Xeon).", "Together these used 10 vCPU-hours."]}}